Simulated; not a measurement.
{"formula": "Bi2ZnO6", "space_group": "P-31m", "property": "lattice thermal conductivity", "of": {"temperature_K": 300}, "method": {"name": "the phonons' Boltzmann equation with three-phonon, four-phonon and isotope scattering, and wave-like tunnelling between branches, on forces from r²SCAN", "program": "The DFT code, phono3py 4.13 and FourPhonon 1.3, with our own scripts for the force constants", "known_error": "In our test of r²SCAN near 300 K on 44 crystals that are bonded in three dimensions, it lay typically 13% above single crystals' measured values and 50% above polycrystals', and one in ten was off by a factor of 2."}, "notes": ["The crystal is taken as perfectly ordered, and any mixing of its elements on one kind of site, as in a solid solution, would usually lower the conductivity, and greatly if their masses differ widely.", "The conductivity is a mean over directions, for the perfect lattice as it is at 0 K, whether or not that survives to this temperature.", "The force constants were fitted to the forces in 100 randomly displaced supercells, without the long-range forces of Born charges, for which the crystal's gap in r²SCAN is too narrow.", "The strongest bonds set the cubic forces' share, which says little of a loosely held atom.", "The carriers' medians are weighted by the heat that each mode carries, and that of the free path needn't be the product of the other two. These medians follow whichever modes still carry the heat, so more scattering can raise them.", "Branches are counted from the lowest at each wavevector.", "The phonons' mesh has 1,053 wavevectors, and a listed mode's share of the heat is that of all its equivalent wavevectors together. The modes nearest Γ also stand for the longer waves that the mesh misses, so their shares, and those of the lowest frequencies, depend on the mesh.", "Tunnelling between branches is in the conductivity, and is left out of the shares of the heat and of the medians.", "Wavevectors q are in the reciprocal axes of the conventional cell.", "The vibrations are calculated without spin–orbit coupling, which can shift them with such heavy atoms.", "The remaining notes are on the crystal's structure and ground state.", "The gap of an oxide of Zn, Cd, In or tetravalent Sn in r²SCAN is often half the real one."], "caution": "The crystal's structure or ground state is in some doubt; see the notes after the results.", "structure": {"cell": {"a": 5.451, "c": 4.469}, "sites": [["Bi", "2c", "1/3", "2/3", 0], ["Zn", "1b", 0, 0, 0.5], ["O", "6k", 0.3397, 0, 0.2492]], "relaxed_in": "r²SCAN", "starting_structure": "a calculated one from the Alexandria database"}, "values": {"conductivity_W_per_m_K": 3.6, "conductivity_by_axis_W_per_m_K": {"a": 3.5, "b": 3.5, "c": 3.8}, "isotopically_pure_conductivity_W_per_m_K": 3.6, "conductivity_in_100_nm_grains_W_per_m_K": 2.7, "conductivity_by_axis_within_one_100_nm_grain_W_per_m_K": {"a": 2.5, "b": 2.5, "c": 3.1}, "frequency_below_which_heat_is_carried_in_100_nm_grains_cm-1": {"50%": 72, "90%": 338}, "percent_of_heat_by_the_lowest_three_branches_in_100_nm_grains": 48, "lattice_thermal_diffusivity_mm2_per_s": 1.4, "isochoric_heat_capacity_MJ_per_m3_K": 2.6, "heat_carriers": {"median_free_path_nm": 16, "median_speed_km_per_s": 2.4, "median_lifetime_ps": 6.3, "percent_of_heat_capacity_that_carries_half_the_heat": 1.2}, "frequency_below_which_heat_is_carried_cm-1": {"50%": 57, "90%": 290}, "percent_of_heat_by_frequency_cm-1": {"0 to 50": 44, "50 to 100": 27, "100 to 150": 3, "150 to 200": 5, "200 to 250": 6, "250 to 300": 7, "300 to 350": 2, "350 to 400": 1, "400 to 450": 2, "over 450": 4}, "percent_of_heat_by_branch": {"1": 9, "2": 31, "3": 18, "4": 13, "5": 0, "6": 1, "7 to 27": 28}, "modes_that_carry_the_most_heat": [{"branch": 2, "at": "q = (1/9, 0, 0)", "equivalent_wavevectors": 6, "frequency_cm-1": 21, "speed_km_per_s": 2.6, "lifetime_ps": 110, "percent_of_heat": 9.4}, {"branch": 3, "at": "q = (1/9, 0, 0)", "equivalent_wavevectors": 6, "frequency_cm-1": 41, "speed_km_per_s": 5.1, "lifetime_ps": 14, "percent_of_heat": 4.4}, {"branch": 3, "at": "q = (1/9, 0, 1/13)", "equivalent_wavevectors": 12, "frequency_cm-1": 46, "speed_km_per_s": 4.7, "lifetime_ps": 9.9, "percent_of_heat": 4.3}, {"branch": 3, "at": "q = (0, 0, 1/13)", "equivalent_wavevectors": 2, "frequency_cm-1": 23, "speed_km_per_s": 3.9, "lifetime_ps": 92, "percent_of_heat": 4.2}, {"branch": 2, "at": "q = (1/9, 0, 1/13)", "equivalent_wavevectors": 12, "frequency_cm-1": 23, "speed_km_per_s": 2.5, "lifetime_ps": 25, "percent_of_heat": 3.0}, {"branch": 2, "at": "q = (1/9, 0, 2/13)", "equivalent_wavevectors": 12, "frequency_cm-1": 35, "speed_km_per_s": 2.4, "lifetime_ps": 33, "percent_of_heat": 2.9}, {"branch": 4, "at": "q = (1/9, 1/9, 0)", "equivalent_wavevectors": 6, "frequency_cm-1": 69, "speed_km_per_s": 4.8, "lifetime_ps": 8.3, "percent_of_heat": 1.6}, {"branch": 4, "at": "q = (2/9, 0, 1/13)", "equivalent_wavevectors": 12, "frequency_cm-1": 80, "speed_km_per_s": 4.3, "lifetime_ps": 5.3, "percent_of_heat": 1.4}], "heat_capacity_weighted_anharmonic_linewidth_percent_of_frequency": 3.4, "cubic_forces_at_classical_thermal_displacements_percent_of_harmonic": 15, "four_phonon_percent_of_heat_carrying_phonons_scattering": 9, "tunnelling_percent_of_conductivity": 8}, "ground_state": {"method": "r²SCAN", "program": "dft", "energy_above_hull_meV_per_atom": 162, "magnetic_order": "none"}, "notes_on_the_results": {"notes": ["The conductivity would be 10% higher without four-phonon scattering, and 1% higher in the relaxation-time approximation.", "Our own correction for the longest sound waves, which phono3py's mesh samples poorly, gives 11% of the conductivity.", "The grains' walls are taken to scatter every phonon. The conductivity in grains includes 0.29 W/(m K) of tunnelling, which was calculated again with the walls' scattering added to the modes' widths. The values by axis within one grain include tunnelling.", "Tunnelling isn't calculated again for the mean values without four-phonon scattering and with one isotope of each element, but is held at 0.29 W/(m K).", "By the fitted force constants, the lowest optical mode at Γ is 43 cm⁻¹, moving the atoms mostly along c, with 96% of its kinetic energy on Bi; and the lowest mode of the waves that double the cell, at M, is 53 cm⁻¹, with 87% of its kinetic energy on Bi and 13% on O. A mode can be low because its atoms are heavy, so these shares needn't show which atom is held most loosely.", "A separate calculation of its harmonic spectrum, by frozen waves, found no imaginary mode at its own wavevectors.", "The remaining notes are on the crystal's structure and ground state.", "Another structure of this formula, one built by analogy with a form of Bi₂MgO₆, in space group P4_2/mnm, lies 114 meV per atom below the crystal."]}, "run_times": {"this_property": ["Drawing of randomly displaced supercells: 1 s on 4 vCPUs (Intel Xeon).", "r²SCAN single point, 104 runs: from 9 s (27 atoms, 60 k-points) to 42 s (45 atoms, 80 k-points) on 16 vCPUs, summing to 34 min.", "phono3py and FourPhonon, phonon Boltzmann transport with three-phonon scattering and randomly sampled four-phonon processes, after a fit of force constants to given forces (9 atoms, 1,053 three-phonon q-points): 5.6 min on 16 vCPUs (Intel Xeon).", "Together these used 11 vCPU-hours."]}}